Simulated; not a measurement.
{"formula": "Y6RhS5", "space_group": "C2/m", "property": "electric field gradients and quadrupole couplings", "method": {"name": "r²SCAN", "program": "dft", "known_error": "In our tests on 74 crystals, 83 quadrupole couplings of various elements lay typically 10% from the measured ones, and within 25% four times in five, though small ones can be far off."}, "notes": ["The gradients are for atoms at rest. Vzz is the tensor's principal value of largest size. A coupling is the size of eQVzz/h, for the isotope's tabulated quadrupole moment Q (Stone, IAEA, INDC(NDS)-0833, 2021). A site's number counts its element's sites in the structure's order."], "caution": "Some of these results are doubtful; see the notes after them.", "structure": {"cell": {"a": 6.842, "b": 11.862, "c": 6.817, "beta": 109.58}, "sites": [["Y", "4i", 0.2453, 0, 0.7532], ["Y", "8j", 0.2446, 0.164, 0.2441], ["Rh", "2a", 0, 0, 0], ["S", "2d", 0, 0.5, 0.5], ["S", "4g", 0, 0.3341, 0], ["S", "4h", 0, 0.1717, 0.5]], "relaxed_in": "r²SCAN", "starting_structure": "a calculated one from the Alexandria database"}, "values": {"sites": {"Y1": {"Vzz_1e21_V_per_m2": -3.68, "asymmetry": 0.07}, "Y2": {"Vzz_1e21_V_per_m2": -3.67, "asymmetry": 0.05}, "Rh": {"Vzz_1e21_V_per_m2": 2.32, "asymmetry": 0.41}, "S1": {"Vzz_1e21_V_per_m2": 1.35, "asymmetry": 0.98, "isotope": "33S", "quadrupole_coupling_size_MHz": 2.26, "highest_NQR_line_MHz": 1.3}, "S2": {"Vzz_1e21_V_per_m2": 0.77, "asymmetry": 0.1, "Vzz_axis": "at 54° to its shortest bond (to Y)", "isotope": "33S", "quadrupole_coupling_size_MHz": 1.29, "highest_NQR_line_MHz": 0.645}, "S3": {"Vzz_1e21_V_per_m2": -0.93, "asymmetry": 0.37, "Vzz_axis": "at 21° to its shortest bond (to Y)", "isotope": "33S", "quadrupole_coupling_size_MHz": 1.56, "highest_NQR_line_MHz": 0.8}}}, "ground_state": {"method": "r²SCAN", "program": "dft", "energy_above_hull_meV_per_atom": 5, "magnetic_order": "none"}, "notes_on_the_results": {"notes": ["By Löwdin's projections, S1's p orbital along the axis of Vzz holds 1.57 electrons, and the two across it 1.59 each on average; S2's p orbital along the axis of Vzz holds 1.58 electrons, and the two across it 1.58 each on average; S3's p orbital along the axis of Vzz holds 1.59 electrons, and the two across it 1.58 each on average. These counts move charge from anions to cations, so they compare only between sites with like neighbours, and to about 0.03 electron. In our tests an imbalance of under 0.2 electron followed the gradient poorly.", "At Y1, Y2 and Rh, a coarser mesh of k-points may change the gradient by up to a quarter, or by 0.04 × 10²¹ V/m² where it is small.", "Where the asymmetry is near 1, Vzz's sign and axis say little."]}, "run_times": {"this_property": ["r²SCAN single point with electric field gradients, 2 runs (12 atoms): 13 s (360 k-points) and 21 s (768 k-points) on 16 vCPUs (AMD EPYC).", "r²SCAN single point (12 atoms, 360 k-points): 19 s on 16 vCPUs (AMD EPYC).", "Together these used 14 vCPU-minutes."]}}